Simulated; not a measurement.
{"material": "amorphous Zr₀.₆Si₀.₄O₂ on monolayer WSe₂", "family": "amorphous insulators on monolayer channels", "design": {"channel": "WSe2", "host": "Zr", "guest": "Si", "share": 0.4, "nitrogen": 0}, "what": "one periodic stack of amorphous Zr₀.₆Si₀.₄O₂ and monolayer WSe₂, with two interfaces", "formula": "W12Zr25H8O88Se24Si17", "method": "A stack is periodic, with one perfect trigonal prismatic sheet of 12 formula units between the two faces of a film of the insulator. The film was melted and quenched alone by the learned potential PET-MAD, with every mass set to 25 u, and four hydrogens on each face, which extra anions balance (two H₂O in an oxide). Restraints kept it within 21 Å, the anions apart, and each hydrogen on an anion near its face. That potential, with D3's dispersion, laid the sheet on the film and set the stack's height. Then r²SCAN+rVV10 relaxed its atoms for up to about eight steps at Γ, and r²SCAN at one other k-point lined up the sheet and the film's middle by the potentials at their atoms. The insulator's edges are medians over 6 cells of the glass alone, which PET-MAD quenched and r²SCAN relaxed. They are from PBE0 with 1/ε∞ of exact exchange, in one snapshot of PET-MAD's zero-point and 300 K vibrations. The sheet is cut from the 2H crystal, as r²SCAN+rVV10 relaxes that. Its edges are the free sheet's in HSE06, each moved as spin–orbit coupling moves r²SCAN's. The code is our DFT code, but for the crystal, the spin–orbit shifts and the glass's ε∞, which are VASP's.", "check_against_measurements": {"summary": "This method failed its check, against 20 barriers for holes by photoemission on MoS₂ and WS₂ of one or more layers. A change of insulator was 1.31 eV off (root mean square), where 0.5 was allowed and predicting no change gives 1.28. The values were 1.0 eV off, and the worst, one each of TiO₂ and ZnO, 2.5 eV. Three changes of channel on silica were 0.95 eV off, against 0.57. Six conduction edges by internal photoemission were from 0.4 eV too low to 1.4 eV too high. These figures are from before hydrogen was tethered to the anions in the melt. The channel's gap, which the barrier for electrons subtracts, is unchecked, as are the density, the permittivity and the bonds.", "properties": {}}, "caveats": ["The barriers rest on the dipoles of the film's faces, which the potential and the assumed amount of hydrogen set, and the standard errors leave that out. The potential feels no long-range field, and nothing keeps a film unpolarised. So a stack's barriers are for the film's middle, between faces whose own can differ by 2 eV. An insulator that is grown on a sheet may meet it quite differently, and its screening of the sheet's gap isn't included.", "A stack has a gap if r²SCAN gives it over 0.3 eV at its one k-point. The others are averaged in, and the mean is unsound if they are the majority.", "By our own rule, a cell is partly crystallised if its cations' strongest Bragg peak is over half a perfect crystal's. Glassy ones have 0.15 to 0.4 of it, and some lie between.", "The hybrid's gaps of these glasses can miss those of real films by about 2 eV either way. Silica's is 9.9 eV against a measured 8.9 (Afanas'ev and Stesmans, 2000).", "The quick quench leaves defects in some films, such as molecules of water, or silicon with under four anions."], "this_stack": {"electron_barrier_ev": 1.548, "hole_barrier_ev": 3.416, "r2scan_gap_at_one_k_point_ev": 2.305}, "mean_of_all_stacks": {"electron_barrier_ev": 1.179, "hole_barrier_ev": 3.785, "percent_with_a_gap": 100.0}, "partly_crystallised": false, "strongest_bragg_peak_of_the_cations": 0.211, "closest_pair_across_without_hydrogen": {"atoms": "Se–O", "angstrom": 3.2}, "hydrogens_on_no_anion": 0, "oxygens_with_two_or_more_hydrogens": 2, "silicons_with_under_four_anions": 0, "quench_ps": 14.4, "structure_from_learned_potential": {"lattice_angstrom": [[11.424, 0.0, 0.0], [-5.712, 9.894, 0.0], [0.0, 0.0, 27.755]], "sites_fractional": [["W", 0.1762, 0.6828, 0.0601], ["Se", 0.8449, 0.3532, 0.0008], ["Se", 0.8433, 0.3505, 0.1199], ["W", 0.3431, 0.0178, 0.0595], ["Se", 0.0099, 0.683, 0.9999], ["Se", 0.0104, 0.6847, 0.12], ["W", 0.1765, 0.1831, 0.0593], ["Se", 0.8431, 0.8492, 0.9992], ["Se", 0.8432, 0.8503, 0.1194], ["W", 0.344, 0.5171, 0.0598], ["Se", 0.0104, 0.1846, 0.9994], ["Se", 0.01, 0.183, 0.1193], ["W", 0.5103, 0.8488, 0.0594], ["Se", 0.1772, 0.5171, 0.0001], ["Se", 0.1774, 0.5168, 0.12], ["W", 0.5102, 0.3504, 0.0597], ["Se", 0.1762, 0.0166, 0.9991], ["Se", 0.1763, 0.0169, 0.1194], ["W", 0.6767, 0.6831, 0.0596], ["Se", 0.3438, 0.3504, 0.9997], ["Se", 0.3428, 0.3495, 0.1196], ["W", 0.8449, 0.0166, 0.059], ["Se", 0.5106, 0.6829, 0.9994], ["Se", 0.5104, 0.6836, 0.1198], ["W", 0.677, 0.1857, 0.0593], ["Se", 0.3434, 0.8497, 0.0008], ["Se", 0.3443, 0.8508, 0.1194], ["W", 0.8432, 0.5181, 0.0604], ["Se", 0.5103, 0.1841, 0.9994], ["Se", 0.5102, 0.1837, 0.1195], ["W", 0.0098, 0.8503, 0.0595], ["Se", 0.6771, 0.5167, 0.9997], ["Se", 0.6758, 0.5169, 0.1201], ["W", 0.0108, 0.3509, 0.0599], ["Se", 0.6773, 0.0174, 0.9998], ["Se", 0.6776, 0.0181, 0.1174], ["Zr", 0.2058, 0.9331, 0.4538], ["O", 0.2725, 0.8314, 0.4939], ["O", 0.2497, 0.5252, 0.3493], ["Zr", 0.445, 0.9133, 0.3768], ["O", 0.4825, 0.6084, 0.4502], ["O", 0.2871, 0.7217, 0.4058], ["O", 0.5592, 0.5955, 0.7947], ["O", 0.5919, 0.9699, 0.8859], ["Si", 0.5856, 0.9009, 0.6628], ["Si", 0.8585, 0.2447, 0.6185], ["O", 0.251, 0.9532, 0.5793], ["O", 0.8563, 0.0683, 0.8587], ["Si", 0.9239, 0.8538, 0.4833], ["Zr", 0.4046, 0.7618, 0.4753], ["O", 0.2247, 0.165, 0.3817], ["O", 0.6549, 0.828, 0.6311], ["O", 0.5166, 0.3701, 0.4254], ["Zr", 0.1068, 0.9645, 0.6881], ["Zr", 0.4237, 0.5763, 0.316], ["O", 0.7744, 0.5157, 0.4003], ["Zr", 0.8402, 0.9406, 0.5942], ["Si", 0.0604, 0.4216, 0.5517], ["Zr", 0.4212, 0.2595, 0.3669], ["O", 0.4108, 0.5764, 0.6283], ["O", 0.7381, 0.9856, 0.7722], ["O", 0.023, 0.7926, 0.4991], ["O", 0.9623, 0.6869, 0.606], ["O", 0.5619, 0.3496, 0.577], ["O", 0.9747, 0.2828, 0.6582], ["O", 0.6649, 0.62, 0.5794], ["O", 0.5794, 0.1884, 0.3962], ["O", 0.5858, 0.3768, 0.808], ["O", 0.3417, 0.3042, 0.7604], ["O", 0.8988, 0.9271, 0.5282], ["Zr", 0.7008, 0.1388, 0.7463], ["O", 0.186, 0.6183, 0.7332], ["O", 0.6277, 0.7118, 0.2792], ["O", 0.7918, 0.3281, 0.3338], ["O", 0.2547, 0.7599, 0.6079], ["O", 0.9152, 0.3579, 0.5762], ["O", 0.734, 0.5212, 0.6558], ["O", 0.3587, 0.0803, 0.8328], ["Zr", 0.4632, 0.962, 0.8328], ["Zr", 0.8643, 0.532, 0.3395], ["O", 0.6678, 0.1399, 0.823], ["O", 0.686, 0.4895, 0.4978], ["O", 0.5883, 0.2511, 0.7192], ["Zr", 0.6498, 0.9116, 0.293], ["O", 0.6328, 0.6603, 0.3655], ["O", 0.4954, 0.7958, 0.7069], ["Zr", 0.0337, 0.4236, 0.7113], ["Si", 0.1677, 0.5792, 0.3807], ["O", 0.829, 0.3151, 0.4568], ["Si", 0.9778, 0.3345, 0.45], ["O", 0.272, 0.2358, 0.585], ["O", 0.7017, 0.7236, 0.7102], ["Zr", 0.318, 0.8013, 0.7396], ["O", 0.2054, 0.3905, 0.7069], ["O", 0.469, 0.4055, 0.6601], ["Si", 0.6637, 0.5406, 0.808], ["O", 0.307, 0.8242, 0.8868], ["O", 0.3005, 0.5638, 0.5081], ["O", 0.4811, 0.0241, 0.7611], ["Zr", 0.6486, 0.5823, 0.4286], ["O", 0.2541, 0.0988, 0.4892], ["O", 0.0428, 0.3383, 0.5032], ["O", 0.9858, 0.2123, 0.4235], ["O", 0.2285, 0.8422, 0.7999], ["O", 0.4427, 0.795, 0.7978], ["O", 0.5369, 0.9104, 0.4336], ["O", 0.1917, 0.1751, 0.6838], ["O", 0.4537, 0.4569, 0.5271], ["O", 0.4339, 0.115, 0.624], ["Si", 0.7355, 0.0997, 0.8687], ["O", 0.0782, 0.9671, 0.8307], ["O", 0.7291, 0.2539, 0.6361], ["O", 0.6187, 0.0532, 0.3315], ["O", 0.0679, 0.183, 0.768], ["O", 0.0613, 0.6056, 0.3499], ["O", 0.1779, 0.4305, 0.5885], ["O", 0.8496, 0.6948, 0.3166], ["O", 0.5292, 0.2257, 0.312], ["O", 0.2585, 0.903, 0.6783], ["Zr", 0.651, 0.3084, 0.4589], ["O", 0.4756, 0.7921, 0.5412], ["O", 0.8299, 0.1033, 0.5935], ["Zr", 0.5923, 0.3019, 0.6494], ["Si", 0.9002, 0.6094, 0.6571], ["Zr", 0.9319, 0.0123, 0.8028], ["O", 0.7268, 0.5849, 0.8626], ["Si", 0.6419, 0.2056, 0.3414], ["Si", 0.2001, 0.2601, 0.7345], ["Zr", 0.2758, 0.3549, 0.6356], ["O", 0.4683, 0.791, 0.3258], ["O", 0.6738, 0.985, 0.2295], ["Si", 0.3429, 0.9363, 0.6258], ["O", 0.9406, 0.7317, 0.6968], ["Si", 0.8393, 0.7482, 0.7418], ["O", 0.27, 0.3512, 0.459], ["Zr", 0.4517, 0.2179, 0.7725], ["O", 0.9632, 0.5177, 0.6713], ["O", 0.1119, 0.582, 0.5443], ["O", 0.7953, 0.228, 0.906], ["O", 0.2345, 0.0405, 0.752], ["O", 0.7884, 0.599, 0.7676], ["Zr", 0.6008, 0.6079, 0.6485], ["Zr", 0.3306, 0.6483, 0.5801], ["O", 0.7947, 0.8069, 0.7947], ["Si", 0.7421, 0.7442, 0.3224], ["Zr", 0.1313, 0.1713, 0.438], ["Si", 0.374, 0.4868, 0.485], ["Si", 0.2093, 0.9761, 0.8061], ["O", 0.5223, 0.1825, 0.5043], ["Si", 0.602, 0.4854, 0.5457], ["O", 0.4799, 0.9219, 0.631], ["O", 0.9861, 0.9572, 0.6334], ["Zr", 0.1085, 0.751, 0.5583], ["O", 0.314, 0.9768, 0.3933], ["O", 0.4337, 0.4104, 0.3312], ["O", 0.3571, 0.5429, 0.2496], ["O", 0.696, 0.0416, 0.6852], ["O", 0.7145, 0.4573, 0.2747], ["Zr", 0.3769, 0.1596, 0.5541], ["Zr", 0.6044, 0.7773, 0.7695], ["O", 0.8776, 0.3073, 0.7516], ["O", 0.8009, 0.9066, 0.3269], ["O", 0.0267, 0.957, 0.4418], ["O", 0.9624, 0.9163, 0.7377], ["O", 0.0792, 0.4774, 0.4239], ["O", 0.7853, 0.749, 0.4592], ["H", 0.68, 0.0093, 0.1961], ["H", 0.4138, 0.5727, 0.2216], ["H", 0.6833, 0.5184, 0.2655], ["H", 0.6332, 0.3674, 0.2816], ["H", 0.7871, 0.6807, 0.8646], ["H", 0.7693, 0.2935, 0.8975], ["H", 0.2151, 0.7744, 0.8754], ["H", 0.3123, 0.822, 0.9218]]}, "structure_after_r2scan": {"lattice_angstrom": [[11.424, 0.0, 0.0], [-5.712, 9.894, 0.0], [0.0, 0.0, 27.755]], "sites_fractional": [["W", 0.2597, 0.7337, 0.059], ["Se", 0.9273, 0.4016, 0.9984], ["Se", 0.9268, 0.4006, 0.1188], ["W", 0.4269, 0.0683, 0.0587], ["Se", 0.0932, 0.7338, 0.9987], ["Se", 0.0934, 0.7344, 0.119], ["W", 0.2602, 0.2344, 0.0584], ["Se", 0.9271, 0.9006, 0.9982], ["Se", 0.9271, 0.901, 0.1187], ["W", 0.4275, 0.5681, 0.0586], ["Se", 0.0939, 0.2346, 0.998], ["Se", 0.094, 0.2343, 0.1187], ["W", 0.594, 0.8999, 0.0586], ["Se", 0.2603, 0.5677, 0.9986], ["Se", 0.2602, 0.5671, 0.1189], ["W", 0.5937, 0.4009, 0.0586], ["Se", 0.2603, 0.0677, 0.9982], ["Se", 0.2603, 0.0679, 0.1188], ["W", 0.7601, 0.7342, 0.0586], ["Se", 0.4273, 0.4013, 0.9983], ["Se", 0.427, 0.401, 0.1187], ["W", 0.9283, 0.0677, 0.0583], ["Se", 0.5939, 0.7342, 0.9981], ["Se", 0.5939, 0.7341, 0.1191], ["W", 0.7602, 0.235, 0.0582], ["Se", 0.4274, 0.9008, 0.9994], ["Se", 0.4272, 0.9011, 0.1188], ["W", 0.9269, 0.5675, 0.0589], ["Se", 0.5933, 0.2345, 0.9982], ["Se", 0.5938, 0.2344, 0.1188], ["W", 0.0938, 0.9011, 0.0586], ["Se", 0.7604, 0.5675, 0.9984], ["Se", 0.76, 0.5676, 0.1189], ["W", 0.0934, 0.4006, 0.0586], ["Se", 0.7606, 0.0672, 0.9985], ["Se", 0.7617, 0.0686, 0.1176], ["Zr", 0.1839, 0.9144, 0.4533], ["O", 0.2494, 0.8142, 0.4948], ["O", 0.2319, 0.5162, 0.3498], ["Zr", 0.4274, 0.9036, 0.3762], ["O", 0.4547, 0.5911, 0.4483], ["O", 0.2664, 0.7119, 0.4059], ["O", 0.5343, 0.5809, 0.7951], ["O", 0.5725, 0.9669, 0.8867], ["Si", 0.5622, 0.8853, 0.663], ["Si", 0.8337, 0.2258, 0.6196], ["O", 0.2285, 0.9383, 0.5793], ["O", 0.8345, 0.0653, 0.8576], ["Si", 0.9016, 0.8365, 0.4827], ["Zr", 0.3841, 0.7489, 0.475], ["O", 0.2055, 0.1536, 0.3823], ["O", 0.6301, 0.8111, 0.6313], ["O", 0.4945, 0.3544, 0.4279], ["Zr", 0.0805, 0.9475, 0.6884], ["Zr", 0.4089, 0.5686, 0.3181], ["O", 0.7484, 0.5007, 0.3995], ["Zr", 0.8145, 0.9212, 0.593], ["Si", 0.037, 0.4059, 0.5527], ["Zr", 0.4025, 0.2468, 0.3681], ["O", 0.389, 0.5609, 0.6279], ["O", 0.7118, 0.9703, 0.7722], ["O", 0.9989, 0.7739, 0.4989], ["O", 0.9419, 0.6743, 0.6073], ["O", 0.5388, 0.3373, 0.5771], ["O", 0.9503, 0.2655, 0.6594], ["O", 0.6472, 0.6088, 0.5801], ["O", 0.5609, 0.1777, 0.3958], ["O", 0.5601, 0.3607, 0.8076], ["O", 0.3163, 0.2867, 0.76], ["O", 0.8803, 0.9146, 0.5271], ["Zr", 0.6756, 0.1256, 0.7457], ["O", 0.1644, 0.6048, 0.7323], ["O", 0.6106, 0.7023, 0.2796], ["O", 0.7722, 0.3184, 0.3333], ["O", 0.2335, 0.7458, 0.6073], ["O", 0.8916, 0.3393, 0.5772], ["O", 0.7121, 0.5071, 0.6563], ["O", 0.3325, 0.0651, 0.8327], ["Zr", 0.4402, 0.9497, 0.8338], ["Zr", 0.8437, 0.522, 0.3395], ["O", 0.6418, 0.1285, 0.8215], ["O", 0.6654, 0.4759, 0.4982], ["O", 0.5634, 0.2352, 0.7191], ["Zr", 0.629, 0.9018, 0.2903], ["O", 0.6158, 0.6594, 0.3664], ["O", 0.4715, 0.7815, 0.7073], ["Zr", 0.0114, 0.4082, 0.7119], ["Si", 0.1486, 0.568, 0.3813], ["O", 0.8109, 0.3042, 0.4558], ["Si", 0.9593, 0.3219, 0.4502], ["O", 0.2534, 0.2241, 0.5843], ["O", 0.6776, 0.709, 0.7105], ["Zr", 0.2933, 0.789, 0.7405], ["O", 0.184, 0.3755, 0.7064], ["O", 0.4472, 0.3914, 0.6606], ["Si", 0.6378, 0.5246, 0.8085], ["O", 0.2935, 0.826, 0.8918], ["O", 0.2767, 0.5507, 0.5077], ["O", 0.4546, 0.0089, 0.761], ["Zr", 0.6228, 0.567, 0.4274], ["O", 0.2315, 0.079, 0.4896], ["O", 0.0205, 0.3243, 0.5039], ["O", 0.9668, 0.1989, 0.4239], ["O", 0.2039, 0.8266, 0.8009], ["O", 0.4192, 0.7828, 0.7989], ["O", 0.5165, 0.8966, 0.4332], ["O", 0.1665, 0.1584, 0.6832], ["O", 0.4367, 0.4534, 0.5275], ["O", 0.4119, 0.1002, 0.6237], ["Si", 0.7144, 0.0976, 0.8684], ["O", 0.0513, 0.9525, 0.8298], ["O", 0.7047, 0.2367, 0.6369], ["O", 0.5983, 0.0428, 0.3302], ["O", 0.0421, 0.1684, 0.7671], ["O", 0.0399, 0.5929, 0.3513], ["O", 0.1556, 0.4148, 0.5888], ["O", 0.8323, 0.689, 0.3188], ["O", 0.5089, 0.2158, 0.3121], ["O", 0.2351, 0.8877, 0.678], ["Zr", 0.6321, 0.2967, 0.4595], ["O", 0.4553, 0.7769, 0.5411], ["O", 0.8041, 0.0841, 0.5942], ["Zr", 0.5693, 0.2874, 0.6495], ["Si", 0.8784, 0.595, 0.6581], ["Zr", 0.9049, 0.9994, 0.8031], ["O", 0.6984, 0.5657, 0.8633], ["Si", 0.6223, 0.1952, 0.3407], ["Si", 0.1749, 0.2432, 0.734], ["Zr", 0.2545, 0.3408, 0.6355], ["O", 0.4502, 0.7816, 0.3253], ["O", 0.6371, 0.9666, 0.2257], ["Si", 0.3202, 0.9214, 0.6257], ["O", 0.9173, 0.7163, 0.6982], ["Si", 0.8143, 0.7341, 0.7428], ["O", 0.2471, 0.3323, 0.462], ["Zr", 0.4263, 0.2009, 0.7726], ["O", 0.9402, 0.502, 0.6718], ["O", 0.0874, 0.5659, 0.5456], ["O", 0.7753, 0.2309, 0.903], ["O", 0.2077, 0.0217, 0.7518], ["O", 0.7638, 0.5852, 0.7687], ["Zr", 0.579, 0.5937, 0.6491], ["Zr", 0.3093, 0.6335, 0.5798], ["O", 0.7694, 0.7933, 0.7955], ["Si", 0.7253, 0.7398, 0.3229], ["Zr", 0.1095, 0.1541, 0.4386], ["Si", 0.3503, 0.4728, 0.4852], ["Si", 0.1827, 0.9592, 0.8065], ["O", 0.503, 0.17, 0.5046], ["Si", 0.5821, 0.4741, 0.5459], ["O", 0.4578, 0.9077, 0.6309], ["O", 0.9588, 0.938, 0.6332], ["Zr", 0.0859, 0.7362, 0.5584], ["O", 0.2954, 0.9656, 0.3938], ["O", 0.4245, 0.4065, 0.3363], ["O", 0.3415, 0.5256, 0.2525], ["O", 0.6736, 0.0259, 0.6853], ["O", 0.6947, 0.4513, 0.2751], ["Zr", 0.355, 0.1445, 0.5537], ["Zr", 0.5786, 0.7629, 0.7703], ["O", 0.8532, 0.2923, 0.7514], ["O", 0.7821, 0.9023, 0.3248], ["O", 0.0053, 0.9383, 0.4409], ["O", 0.9355, 0.9019, 0.7375], ["O", 0.0639, 0.4655, 0.4249], ["O", 0.7612, 0.7314, 0.4594], ["H", 0.685, 0.0069, 0.1961], ["H", 0.39, 0.5433, 0.2227], ["H", 0.6657, 0.5127, 0.2638], ["H", 0.6131, 0.3615, 0.2809], ["H", 0.7573, 0.6614, 0.8672], ["H", 0.7422, 0.2917, 0.8958], ["H", 0.2005, 0.7575, 0.8869], ["H", 0.3243, 0.8197, 0.9238]]}, "definitions": "The barrier for holes is the channel's valence edge less the insulator's, and that for electrons is the insulator's conduction edge less the channel's. By our own rule, the glass's valence edge passes over one filled level for every 20 anions, which in oxides usually puts it 0.2 to 0.7 eV under the highest, and with nitrogen can put it further. Its conduction edge passes over up to as many empty levels that are spread over fewer than ten atoms.", "run_times": ["r²SCAN and HSE06 on the channel in our DFT code, 2 runs (3 to 12 atoms): 24 to 45 s each on 16 vCPUs (AMD EPYC, Intel Xeon).", "melt, quench and vibrations of the glass with PET-MAD, 6 runs (105 atoms): 1,181 to 1,304 s each on 4 vCPUs (Intel Xeon).", "r²SCAN relaxation of the glass in our DFT code, 6 runs (105 atoms): 92 to 478 s each on 16 vCPUs (AMD EPYC, Intel Xeon).", "levels of the glass in our DFT code, once with HSE06 and twice with dielectric-dependent PBE0, 6 runs (105 atoms): 206 to 408 s each on 16 vCPUs (AMD EPYC, Intel Xeon).", "melt and quench of the film with PET-MAD, 16 runs (138 atoms): 1,453 to 2,209 s each on 4 vCPUs (AMD EPYC, Intel Xeon).", "relaxation of the sheet on the film with PET-MAD and D3, 16 runs (174 atoms): 451 to 683 s each on 4 vCPUs (AMD EPYC).", "r²SCAN+rVV10 relaxation of the stack in our DFT code, 16 runs (174 atoms): 61 to 238 s each on 16 vCPUs (AMD EPYC, Intel Xeon)."]}